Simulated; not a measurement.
{"formula": "CoAs3", "space_group": "Im-3", "property": "spin–orbit splittings at the band edges", "method": {"name": "r²SCAN with spin–orbit coupling", "program": "dft", "known_error": "In our tests on 11 semiconductors with no atom heavier than tellurium, r²SCAN's split-off energies were typically 5% under the measured ones (in Carrier and Wei, arXiv:cond-mat/0403409), while its gaps are usually too narrow, and its spin splittings have had only one test against measurement (Sakano et al., arXiv:1205.3005)."}, "notes": ["The bands, and so the gap, were made self-consistent with spin–orbit coupling, with no atom moved.", "The crystal has an inversion, which with time reversal keeps every level twofold, so no band's spins are split."], "caution": "The crystal's structure or ground state is in some doubt; see the notes after the results.", "structure": {"cell": {"a": 8.2}, "sites": [["Co", "8c", 0.25, 0.25, 0.25], ["As", "24g", 0, 0.1507, 0.3417]], "relaxed_in": "r²SCAN", "starting_structure": "a measured one from the Crystallography Open Database"}, "values": {"r²SCAN_gap_without_the_coupling_eV": 0.18, "r²SCAN_gap_with_the_coupling_eV": 0.17, "valence_top_at": "Γ", "conduction_bottom_at": "Γ", "valence_spin_splitting_meV": 0, "valence_spin_splitting_coefficient_α_eV_Å": 0, "conduction_spin_splitting_meV": 0, "conduction_spin_splitting_coefficient_α_eV_Å": 0}, "measured": ["Measured: band gap 0.18 eV (polycrystal, approximate, thermal activation, hot-pressed, Hall coefficient vs temperature).", "Measured: band gap 0.18 eV (skutterudite, polycrystal, hot-pressed, resistivity)."], "ground_state": {"method": "r²SCAN", "program": "dft", "energy_above_hull_meV_per_atom": 0, "magnetic_order": "none"}, "notes_on_the_results": {"notes": ["Without the coupling, the conduction edge at Γ is a threefold level. With it, the second pair of levels there lies under 1 meV higher than the first, and the third 21 meV higher. The closest fit to one threefold level has a split-off energy of 21 meV, with the reverse of the coupling's sign in p orbitals. That doesn't count as a value, since without the coupling another level lies only 261 meV beyond it, and may be among those pairs.", "Without the coupling, the valence edge isn't a threefold level that lies clear of the other bands, so it gets no split-off energy.", "The remaining notes are on the crystal's structure and ground state.", "In r²SCAN, a gap as narrow as this crystal's is often half the real one, or less."]}, "run_times": {"this_property": ["r²SCAN+SOC single point with band energies (16 atoms, 4×4×4 k-mesh, with a search for the band edges over many further k-points): 14 s on 16 vCPUs (AMD EPYC)."]}}